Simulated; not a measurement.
{"formula": "HfGeS3", "space_group": "Pnma", "property": "lattice thermal conductivity", "of": {"temperature_K": 300}, "method": {"name": "the phonons' Boltzmann equation with three-phonon, four-phonon and isotope scattering, and wave-like tunnelling between branches, on forces from r²SCAN+rVV10", "program": "The DFT code, phono3py 4.13 and FourPhonon 1.3, with our own scripts for the force constants", "known_error": "In our test of r²SCAN+rVV10 near 300 K on 14 crystals of layers or chains, and none of molecules, it was typically a factor of 1.4 from the measured value, and mostly too high."}, "notes": ["The crystal is taken as perfectly ordered, and any mixing of its elements on one kind of site, as in a solid solution, would usually lower the conductivity, and greatly if their masses differ widely.", "The conductivity is a mean over directions, for the perfect lattice as it is at 0 K, whether or not that survives to this temperature.", "The force constants were fitted to the forces in 70 randomly displaced supercells, with Born charges found by perturbation theory with r²SCAN.", "Across weak bonds the value is the least sure: in three layered crystals, other random supercells moved it by 11 to 24%, and the ratio of the best direction to the worst by up to 37%.", "The strongest bonds set the cubic forces' share, which says little of a loosely held atom.", "The carriers' medians are weighted by the heat that each mode carries, and that of the free path needn't be the product of the other two. These medians follow whichever modes still carry the heat, so more scattering can raise them.", "The carriers' speed along a direction is only its part that way, and the figures that name no direction are of the mean.", "Branches are counted from the lowest at each wavevector.", "The phonons' mesh has 375 wavevectors, and a listed mode's share of the heat is that of all its equivalent wavevectors together. The modes nearest Γ also stand for the longer waves that the mesh misses, so their shares, and those of the lowest frequencies, depend on the mesh.", "Tunnelling between branches is in the conductivity, and is left out of the shares of the heat and of the medians.", "Wavevectors q are in the reciprocal axes of the conventional cell.", "The values leave out spin–orbit coupling.", "The remaining notes are on the crystal's structure and ground state.", "The gap in r²SCAN+rVV10 is typically 20 to 30% too narrow, by our tests."], "structure": {"cell": {"a": 9.286, "b": 3.609, "c": 13.719}, "sites": [["Hf", "4c", 0.1568, 0.25, 0.05], ["Ge", "4c", 0.0659, 0.25, 0.659], ["S", "4c", 0.0151, 0.25, 0.8905], ["S", "4c", 0.171, 0.25, 0.4938], ["S", "4c", 0.2779, 0.25, 0.2139]], "relaxed_in": "r²SCAN+rVV10", "starting_structure": "a calculated one from the Alexandria database"}, "values": {"conductivity_W_per_m_K": 3.8, "conductivity_by_axis_W_per_m_K": {"a": 1.1, "b": 9.5, "c": 0.78}, "isotopically_pure_conductivity_W_per_m_K": 3.9, "conductivity_in_100_nm_grains_W_per_m_K": 2.8, "conductivity_by_axis_within_one_100_nm_grain_W_per_m_K": {"a": 0.65, "b": 7.2, "c": 0.48}, "frequency_below_which_heat_is_carried_in_100_nm_grains_cm-1": {"50%": 63, "90%": 118}, "percent_of_heat_by_the_lowest_three_branches_in_100_nm_grains": 29, "lattice_thermal_diffusivity_mm2_per_s": 2.3, "isochoric_heat_capacity_MJ_per_m3_K": 1.64, "heat_carriers": {"median_free_path_nm": 22, "median_speed_km_per_s": 1.8, "median_lifetime_ps": 11, "percent_of_heat_capacity_that_carries_half_the_heat": 3.2}, "heat_carriers_along_the_best_direction": {"median_speed_km_per_s": 1.8, "median_lifetime_ps": 9.1, "percent_of_heat_capacity_that_carries_half_the_heat": 3.5}, "heat_carriers_along_the_worst_direction": {"median_speed_km_per_s": 1.2, "median_lifetime_ps": 40, "percent_of_heat_capacity_that_carries_half_the_heat": 0.12}, "frequency_below_which_heat_is_carried_cm-1": {"50%": 52, "90%": 114}, "percent_of_heat_by_frequency_cm-1": {"0 to 20": 14, "20 to 40": 26, "40 to 60": 14, "60 to 80": 13, "80 to 100": 14, "100 to 120": 13, "120 to 140": 3, "over 140": 4}, "percent_of_heat_by_branch": {"1": 15, "2": 13, "3": 10, "4": 6, "5": 5, "6": 4, "7 to 60": 48}, "modes_that_carry_the_most_heat": [{"branch": 3, "at": "q = (0, 1/15, 0)", "equivalent_wavevectors": 2, "frequency_cm-1": 29, "speed_km_per_s": 4.5, "lifetime_ps": 54, "percent_of_heat": 3.1}, {"branch": 4, "at": "q = (0, 1/15, 1/5)", "equivalent_wavevectors": 4, "frequency_cm-1": 31, "speed_km_per_s": 3.9, "lifetime_ps": 26, "percent_of_heat": 1.8}, {"branch": 1, "at": "q = (0, 1/15, 0)", "equivalent_wavevectors": 2, "frequency_cm-1": 11, "speed_km_per_s": 1.8, "lifetime_ps": 140, "percent_of_heat": 1.3}, {"branch": 1, "at": "q = (0, 0, 1/5)", "equivalent_wavevectors": 2, "frequency_cm-1": 8, "speed_km_per_s": 1.6, "lifetime_ps": 220, "percent_of_heat": 1.1}, {"branch": 1, "at": "q = (1/5, 1/15, 1/5)", "equivalent_wavevectors": 8, "frequency_cm-1": 16, "speed_km_per_s": 1.7, "lifetime_ps": 45, "percent_of_heat": 1.1}, {"branch": 2, "at": "q = (1/5, 1/15, 0)", "equivalent_wavevectors": 4, "frequency_cm-1": 18, "speed_km_per_s": 1.8, "lifetime_ps": 70, "percent_of_heat": 1.1}, {"branch": 2, "at": "q = (0, 1/15, 0)", "equivalent_wavevectors": 2, "frequency_cm-1": 15, "speed_km_per_s": 2.4, "lifetime_ps": 67, "percent_of_heat": 1.1}, {"branch": 2, "at": "q = (0, 1/15, 1/5)", "equivalent_wavevectors": 4, "frequency_cm-1": 16, "speed_km_per_s": 2.1, "lifetime_ps": 51, "percent_of_heat": 1.0}], "heat_capacity_weighted_anharmonic_linewidth_percent_of_frequency": 2.5, "cubic_forces_at_classical_thermal_displacements_percent_of_harmonic": 17, "four_phonon_percent_of_heat_carrying_phonons_scattering": 8, "tunnelling_percent_of_conductivity": 4}, "ground_state": {"method": "r²SCAN+rVV10", "program": "dft", "energy_above_hull_meV_per_atom": 5, "magnetic_order": "none"}, "notes_on_the_results": {"notes": ["The conductivity would be 12% higher without four-phonon scattering, and 11% lower in the relaxation-time approximation.", "Our own correction for the longest sound waves, which phono3py's mesh samples poorly, gives 8% of the conductivity.", "The grains' walls are taken to scatter every phonon. The conductivity in grains includes 0.14 W/(m K) of tunnelling, which was calculated again with the walls' scattering added to the modes' widths. The values by axis within one grain include tunnelling.", "Tunnelling isn't calculated again for the mean values without four-phonon scattering and with one isotope of each element, but is held at 0.14 W/(m K).", "By the fitted force constants, the lowest optical mode at Γ is 28 cm⁻¹, with 54% of its kinetic energy on Hf, 25% on S and 21% on Ge; and the lowest mode of the waves that double the cell, at q = (0, 0, 1/2), is 19 cm⁻¹, moving the atoms mostly along b, with 54% of its kinetic energy on Hf, 26% on S and 20% on Ge. Under 40 cm⁻¹ the fit can be off by tens of cm⁻¹, and can hide a weak instability. A mode can be low because its atoms are heavy, so these shares needn't show which atom is held most loosely.", "A separate calculation of its harmonic spectrum, by frozen waves, found no imaginary mode at its own wavevectors."]}, "run_times": {"this_property": ["Drawing of randomly displaced supercells: 2 s on 4 vCPUs (Intel Xeon).", "r²SCAN+rVV10 single point, 74 runs: from 13 s (60 atoms, 5 k-points) to 81 s (100 atoms, 12 k-points) on 16 vCPUs, summing to 40 min.", "r²SCAN DFPT permittivity and Born charges with their ground state (20 atoms, 60 k-points, further k-points of its own for the field's response): 2.4 min on 16 vCPUs (AMD EPYC).", "phono3py and FourPhonon, phonon Boltzmann transport with three-phonon scattering and randomly sampled four-phonon processes, after a fit of force constants to given forces (20 atoms, 375 three-phonon q-points): 5.2 min on 16 vCPUs (AMD EPYC).", "Together these used 13 vCPU-hours."]}}